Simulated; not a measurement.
{"formula": "BiCdS2Cl", "space_group": "Pnma", "property": "relaxed structure and formation energy", "method": {"name": "r²SCAN", "program": "dft", "known_error": "On compounds other than oxides and halides in our tests, it missed measured formation enthalpies by 0.06 eV per atom and volumes by 1.6% on average. Its competing phases and elements may have used any of our builds. Put on one zero, their energies agreed within 0.13 meV per atom in nine of ten, but about one magnetic run in fifty ended in another state."}, "notes": ["A learned potential took the relaxation's first steps, and DFT finished it. No distortion of lower symmetry was looked for, except any that an order of spins or orbitals brings, so the crystal may be unstable against one.", "The values with spin–orbit coupling rest on a further run, with no atom moved. All the others leave it out. In our tests on four compounds of Pb, formation energies lay 0.12 eV per atom below measured enthalpies on average without the coupling, and 0.03 below with it.", "The hull is built from a list of measured and predicted phases of these elements, in the same method. Most of those were relaxed by a learned potential and then loosely by DFT, which in a few left the potential's cell as it was.", "Without spin–orbit coupling, which lowers free atoms of Tl, Pb, Bi and Po, the cohesive energy is too high.", "A label such as S1 counts that element's sites, in the structure's order.", "Our list of phases has no other structure of this formula, so none was compared.", "Without spin–orbit coupling, the gap in r²SCAN of a compound of Pb, Bi or Po can be far wider than the real one, as it is in PbTe and Bi₂Te₃.", "With spin–orbit coupling a gap in r²SCAN is usually too narrow, so it needn't be nearer the real one than the gap without."], "values": {"formation_energy_eV_per_atom": -0.811, "energy_above_hull_meV_per_atom": 0, "cohesive_energy_eV_per_atom": 2.92, "band_gap_eV": 2.34, "gap_is_direct": true, "least_direct_gap_eV": 2.34, "density_g_per_cm3": 5.78, "volume_Å3_per_atom": 24.19, "magnetic_order": "none", "formation_energy_with_spin_orbit_eV_per_atom": -0.747, "band_gap_with_spin_orbit_eV": 1.8, "least_direct_gap_with_spin_orbit_eV": 1.8, "dimensions_of_bonding": 3, "is_polar": false, "nearest_neighbours_Å": {"Bi–S": 2.6, "Cd–S": 2.6, "Cd–Cl": 2.67}, "neighbours": {"Bi": "5 S (1 at 2.60, 2 at 2.72 and 2 at 2.99 Å)", "Cd": "4 S (1 at 2.60, 1 at 2.63 and 2 at 2.81 Å) and 2 Cl at 2.67 Å [CdS₄Cl₂ octahedron, angles 82 to 97°]", "S1": "2 Cd at 2.60 and 2.63 Å and 2 Bi at 2.72 Å", "S2": "3 Bi (1 at 2.60 and 2 at 2.99 Å) and 2 Cd at 2.81 Å", "Cl": "2 Cd at 2.67 Å (97° apart)"}, "shortest_distances_of_other_pairs_Å": {"Bi–Bi": 3.99, "Cd–Cd": 3.99}, "lowest_mixture_of_other_formulas": [{"formula": "BiSCl", "space_group": "Pnma", "share_of_atoms": 0.6, "formation_energy_eV_per_atom": -0.783, "structure_is_from": "the Materials Project"}, {"formula": "CdS", "space_group": "P6_3mc", "share_of_atoms": 0.4, "formation_energy_eV_per_atom": -0.81, "structure_is_from": "the Materials Project"}], "energy_above_that_mixture_meV_per_atom": -17}, "measured": ["Measured at 293 K: a = 9.541 Å, b = 3.970 Å and c = 12.545 Å (Wang et al., Chemistry of Materials, 2006; COD 4001493). The relaxed volume is 1.8% larger. In the measured cell, the relaxed fractional coordinates put every atom within 0.05 Å of its measured place.", "Measured: volume 23.76 Å³/atom (293 K, diffraction)."], "structure": {"cell": {"a": 9.566, "b": 3.991, "c": 12.67}, "sites": [["Bi", "4c", 0.1952, 0.25, 0.0278], ["Cd", "4c", 0.4984, 0.25, 0.7624], ["S", "4c", 0.2538, 0.25, 0.6685], ["S", "4c", 0.447, 0.25, 0.3886], ["Cl", "4c", 0.0701, 0.25, 0.3923]], "relaxed_in": "r²SCAN", "before_relaxation": {"source": "a measured one from the Crystallography Open Database", "space_group": "Pnma", "cell": {"a": 9.541, "b": 3.97, "c": 12.545}, "sites": [["Bi", "4c", 0.1953, 0.25, 0.029], ["Cd", "4c", 0.4952, 0.25, 0.7649], ["S", "4c", 0.2517, 0.25, 0.6698], ["S", "4c", 0.449, 0.25, 0.3872], ["Cl", "4c", 0.0739, 0.25, 0.3944]]}}, "notes_on_the_results": {"notes": ["Through its 5 S, Bi shares edges with 4 Bi and 3 Cd, and corners with 4 Cd. Through its 4 S and 2 Cl, Cd shares edges with 3 Bi and 2 Cd, and corners with 4 Bi and 2 Cd (Cd–S–Cd 133°).", "The formation energy is relative to rhombohedral Bi, hcp Cd, orthorhombic S₈ and Cl₂ molecules.", "The relaxed crystal is itself among the listed phases, one from the Materials Project, and the Materials Project or the COD lists a sample in its space group.", "No moments survive from a start with parallel spins.", "The band gap is direct, at Γ."]}, "run_times": {"relaxation_and_ground_state": ["r²SCAN single point, 2 runs (20 atoms): 15 s (12 k-points) and 28 s (20 k-points, spin-polarised) on 4 vCPUs (AMD EPYC).", "r²SCAN relaxation, 2 runs (20 atoms): 16 s (20 k-points, 8 steps) and 16 s (84 k-points, 2 steps) on 16 vCPUs (AMD EPYC).", "r²SCAN single point with band energies (20 atoms, 20 k-points, bands at 62 k-points): 18 s on 16 vCPUs (AMD EPYC).", "r²SCAN single point with band energies (20 atoms, 20 k-points, bands at 4 k-points): 16 s on 4 vCPUs (AMD EPYC).", "r²SCAN+SOC single point with band energies, 2 runs (20 atoms, 12 k-points): 24 s (bands at 13 k-points) and 27 s (with a search for the band edges over many further k-points) on 16 vCPUs (AMD EPYC).", "Together these used 31 vCPU-minutes."]}}